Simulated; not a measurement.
{"formula": "Ba4Bi3O10", "space_group": "I4/mmm", "property": "shifts of the vibrations at Γ with pressure", "method": {"name": "harmonic modes at Γ, from force constants by perturbation theory in r²SCAN, in cells with 2% less and more volume, with the shape and atoms relaxed", "program": "The DFT code, with our own scripts for the modes and their slopes", "known_error": "In our only test on a metal, Sb, the slope was nearly twice the measured one, while in 14 insulators without moments, half of 62 measured slopes, all under 10 cm⁻¹ per GPa, were met within 0.4."}, "notes": ["A Grüneisen parameter is −d ln ν/d ln V, and a slope is that times the frequency over the bulk modulus, both at zero pressure and 0 K.", "Under 50 cm⁻¹ neither a Grüneisen parameter nor a slope counts as a value, since a small error in the forces can change them much.", "In our tests, two codes' Grüneisen parameters differed by up to 0.15 for lines above 170 cm⁻¹, and mostly by up to 0.4 for those from 90 to 150, and none under 90 was compared. For a line near 90 cm⁻¹ that pressure softens fast, they were −5.9 and −4.4.", "In our tests on 20 non-magnetic metals in r²SCAN, 1.5 times the k-points along each axis changed the highest line's Grüneisen parameter by 3% or less in 18, and by 10 and 14% in the other two.", "The k-points can move a metal's low modes far: in our tests a denser mesh raised one by half in one metal, and made a large imaginary one real in another.", "Wavevectors q are in the reciprocal axes of the conventional cell.", "The vibrations are calculated without spin–orbit coupling, which can shift them with such heavy atoms."], "caution": "Some of these results are doubtful; see the notes after them.", "values": {"highest_mode_slope_cm-1_per_GPa": 5.6, "highest_mode_gruneisen_parameter": 1.22, "least_gruneisen_parameter_of_modes_from_50_cm-1": -0.1, "modes": [{"frequency_cm-1": 41, "symmetry": "Eu", "allowed_in": "infrared", "gruneisen_parameter": null, "slope_cm-1_per_GPa": null, "kinetic_energy_and_motion": "Ba 80%, Bi 16%"}, {"frequency_cm-1": 42, "symmetry": "Eg", "allowed_in": "Raman", "gruneisen_parameter": null, "slope_cm-1_per_GPa": null, "kinetic_energy_and_motion": "Ba 64%, Bi 31%"}, {"frequency_cm-1": 50, "symmetry": "Eg", "allowed_in": "Raman", "gruneisen_parameter": null, "slope_cm-1_per_GPa": null, "kinetic_energy_and_motion": "Ba 82%"}, {"frequency_cm-1": 63, "symmetry": "Eu", "allowed_in": "infrared", "gruneisen_parameter": 5.5, "slope_cm-1_per_GPa": 3.2, "kinetic_energy_and_motion": "Ba 40%, Bi 35%, O 25%"}, {"frequency_cm-1": 76, "symmetry": "Eg", "allowed_in": "Raman", "gruneisen_parameter": 4.3, "slope_cm-1_per_GPa": 3.1, "kinetic_energy_and_motion": "Ba 42%, Bi 32%, O 26%"}, {"frequency_cm-1": 77, "symmetry": "Eu", "allowed_in": "infrared", "gruneisen_parameter": 2.4, "slope_cm-1_per_GPa": 1.7, "kinetic_energy_and_motion": "Bi 45%, O 28%, Ba 27%"}, {"frequency_cm-1": 82, "symmetry": "A2u", "allowed_in": "infrared", "gruneisen_parameter": 3.9, "slope_cm-1_per_GPa": 3.0, "kinetic_energy_and_motion": "Ba 74%, Bi 15%"}, {"frequency_cm-1": 94, "symmetry": "A1g", "allowed_in": "Raman", "gruneisen_parameter": 1.9, "slope_cm-1_per_GPa": 1.7, "kinetic_energy_and_motion": "Ba 64%, Bi 30%"}, {"frequency_cm-1": 104, "symmetry": "A2u", "allowed_in": "infrared", "gruneisen_parameter": 2.3, "slope_cm-1_per_GPa": 2.2, "kinetic_energy_and_motion": "Ba 45%, Bi 39%, O 16%"}, {"frequency_cm-1": 111, "symmetry": "A1g", "allowed_in": "Raman", "gruneisen_parameter": 2.3, "slope_cm-1_per_GPa": 2.3, "kinetic_energy_and_motion": "Bi 56%, Ba 37%"}, {"frequency_cm-1": 136, "symmetry": "A1g", "allowed_in": "Raman", "gruneisen_parameter": 1.9, "slope_cm-1_per_GPa": 2.4, "kinetic_energy_and_motion": "Ba 97%"}, {"frequency_cm-1": 137, "symmetry": "A2u", "allowed_in": "infrared", "gruneisen_parameter": 2.4, "slope_cm-1_per_GPa": 3.0, "kinetic_energy_and_motion": "Bi 51%, Ba 38%"}, {"frequency_cm-1": 142, "symmetry": "Eu", "allowed_in": "infrared", "gruneisen_parameter": -0.1, "slope_cm-1_per_GPa": -0.1, "kinetic_energy_and_motion": "O 78%"}, {"frequency_cm-1": 159, "symmetry": "Eu", "allowed_in": "infrared", "gruneisen_parameter": 0.4, "slope_cm-1_per_GPa": 0.6, "kinetic_energy_and_motion": "O 99%"}, {"frequency_cm-1": 165, "symmetry": "B2u", "allowed_in": "neither Raman nor infrared", "gruneisen_parameter": 0.4, "slope_cm-1_per_GPa": 0.6, "kinetic_energy_and_motion": "O 100%"}, {"frequency_cm-1": 171, "symmetry": "Eg", "allowed_in": "Raman", "gruneisen_parameter": 0.09, "slope_cm-1_per_GPa": 0.1, "kinetic_energy_and_motion": "O 84%"}, {"frequency_cm-1": 180, "symmetry": "Eg", "allowed_in": "Raman", "gruneisen_parameter": 0.19, "slope_cm-1_per_GPa": 0.3, "kinetic_energy_and_motion": "O 97%"}, {"frequency_cm-1": 184, "symmetry": "Eu", "allowed_in": "infrared", "gruneisen_parameter": 0.85, "slope_cm-1_per_GPa": 1.4, "kinetic_energy_and_motion": "O 74%, Bi 23%"}, {"frequency_cm-1": 196, "symmetry": "B1g", "allowed_in": "Raman", "gruneisen_parameter": 0.72, "slope_cm-1_per_GPa": 1.3, "kinetic_energy_and_motion": "O 100%"}, {"frequency_cm-1": 197, "symmetry": "B2u", "allowed_in": "neither Raman nor infrared", "gruneisen_parameter": 0.81, "slope_cm-1_per_GPa": 1.5, "kinetic_energy_and_motion": "O 100%"}, {"frequency_cm-1": 199, "symmetry": "Eg", "allowed_in": "Raman", "gruneisen_parameter": 1.1, "slope_cm-1_per_GPa": 2.0, "kinetic_energy_and_motion": "O 84%"}, {"frequency_cm-1": 200, "symmetry": "Eu", "allowed_in": "infrared", "gruneisen_parameter": 1.14, "slope_cm-1_per_GPa": 2.1, "kinetic_energy_and_motion": "O 85%"}, {"frequency_cm-1": 211, "symmetry": "A2u", "allowed_in": "infrared", "gruneisen_parameter": 0.87, "slope_cm-1_per_GPa": 1.7, "kinetic_energy_and_motion": "O 73%, Bi 26%"}, {"frequency_cm-1": 298, "symmetry": "A1g", "allowed_in": "Raman", "gruneisen_parameter": 0.98, "slope_cm-1_per_GPa": 2.7, "kinetic_energy_and_motion": "O 90%"}, {"frequency_cm-1": 309, "symmetry": "A2u", "allowed_in": "infrared", "gruneisen_parameter": 0.78, "slope_cm-1_per_GPa": 2.2, "kinetic_energy_and_motion": "O 80%, Bi 20%"}, {"frequency_cm-1": 396, "symmetry": "A2u", "allowed_in": "infrared", "gruneisen_parameter": 2.33, "slope_cm-1_per_GPa": 8.5, "kinetic_energy_and_motion": "O 99%; stretches Bi–O"}, {"frequency_cm-1": 403, "symmetry": "A2u", "allowed_in": "infrared", "gruneisen_parameter": 2.3, "slope_cm-1_per_GPa": 8.6, "kinetic_energy_and_motion": "O 98%; stretches Bi–O"}, {"frequency_cm-1": 410, "symmetry": "A1g", "allowed_in": "Raman", "gruneisen_parameter": 2.93, "slope_cm-1_per_GPa": 11.1, "kinetic_energy_and_motion": "O 99%; stretches Bi–O"}, {"frequency_cm-1": 430, "symmetry": "Eu", "allowed_in": "infrared", "gruneisen_parameter": 3.01, "slope_cm-1_per_GPa": 12.0, "kinetic_energy_and_motion": "O 97%; stretches Bi–O"}, {"frequency_cm-1": 433, "symmetry": "Eg", "allowed_in": "Raman", "gruneisen_parameter": 2.9, "slope_cm-1_per_GPa": 11.6, "kinetic_energy_and_motion": "O 97%; stretches Bi–O"}, {"frequency_cm-1": 436, "symmetry": "Eu", "allowed_in": "infrared", "gruneisen_parameter": 2.9, "slope_cm-1_per_GPa": 11.7, "kinetic_energy_and_motion": "O 97%; stretches Bi–O"}, {"frequency_cm-1": 499, "symmetry": "A1g", "allowed_in": "Raman", "gruneisen_parameter": 1.22, "slope_cm-1_per_GPa": 5.6, "kinetic_energy_and_motion": "O 97%; stretches Bi–O"}], "bulk_modulus_GPa": 108, "percent_change_of_axes_for_1_percent_of_volume": {"a": 0.34, "c": 0.31}}, "structure": {"cell": {"a": 4.373, "c": 30.909}, "sites": [["Ba", "4e", 0, 0, 0.296], ["Ba", "4e", 0, 0, 0.4306], ["Bi", "2a", 0, 0, 0], ["Bi", "4e", 0, 0, 0.1427], ["O", "4c", 0, 0.5, 0], ["O", "4e", 0, 0, 0.0706], ["O", "4e", 0, 0, 0.2138], ["O", "8g", 0, 0.5, 0.1414]], "relaxed_in": "r²SCAN", "starting_structure": "a calculated one from the Alexandria database"}, "ground_state": {"method": "r²SCAN", "program": "dft", "energy_above_hull_meV_per_atom": 22, "magnetic_order": "none"}, "notes_on_the_results": {"notes": ["If it's really a metal, free electrons largely hide the infrared lines.", "Its harmonic spectrum, by frozen waves, has a mode of 414i cm⁻¹ at q = (1/2, 1/2, 1/2), so the crystal may distort at 0 K, and all of this is for the undistorted structure.", "The remaining notes are on the crystal's structure and ground state.", "Another structure of this formula, one built by analogy with a form of Ba₄Sn₃O₁₀, in space group P-1, lies 22 meV per atom below the crystal.", "By the formula's charges, its Bi has a partly filled s shell, so in the real crystal those ions may split into two valences and open a gap. In our tests BaBiO₃, SrBiO₃ and BiO₂ were metals with one Bi site, but had gaps in lower forms with two."]}, "run_times": {"this_property": ["r²SCAN relaxation in a fixed cell, 5 runs (17 atoms, 288 k-points): from 17 s (3 steps) to 49 s (5 steps) on 16 vCPUs, summing to 2.8 min.", "r²SCAN DFPT Γ-point phonons with their ground state, 3 runs (17 atoms, 288 k-points): 52 min to 2.1 h each on 16 vCPUs, summing to 4.4 h.", "Together these used 71 vCPU-hours."]}}